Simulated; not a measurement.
{"formula": "Cr2WF8", "space_group": "P-1", "property": "orbital make-up of the electronic states", "method": {"name": "r²SCAN+U (U = 1 eV on Cr and 3 eV on W), with Löwdin's projections of the states", "program": "our DFT code", "known_error": "In our tests on eleven compounds of Cr to Ni, VASP's U, which acts on other orbitals than our DFT code's, gave the d states 1 to 9 points more of the valence edge, in one made the lowest empty state another band's, and moved the d states' centre up by up to 0.4 eV and the anion's p down by up to 0.6 in the five where those were compared, while another choice of orbitals often changes a share by 10 to 60% of itself."}, "notes": ["Our DFT code projects the states on free atoms' orbitals, made orthogonal by Löwdin's method, and our own script averages over energy, so counts and shares are approximate.", "A shell's centre is the mean energy of the middle 80% of its filled states, over all its element's atoms, and its marks are the means around their 10% and 90% points. Its count includes its share of the bonds, so a formally empty shell has one too.", "What a shell has below the lowest energy that is counted, as in the 2s bands of N, O and F, is left out, so its count can be short.", "Energies are from the valence-band top, and states are counted down to −12 eV. A shell may have gaps between its marks, so its centre is a mean and needn't be a level. Weight in a distant band can pull a mark far out, and the centre too.", "The U lowers the filled states of the shell that it acts on and raises the empty ones, so these figures depend on its size.", "The shares of the highest filled and the lowest empty state are means over any states that are degenerate with them. Those within 0.3 eV can differ, since a flatter band nearby can outweigh that state.", "The rest of the states lies in shells that aren't named, such as most elements' outer s, or in no orbital, as between the atoms. Most metals' empty p shells aren't projected on, so their neighbours' counts and shares take in part of that weight.", "These states are calculated without spin–orbit coupling, which would split W 5d.", "The remaining notes are on the crystal's structure and ground state.", "The gap in r²SCAN+U may be too narrow, but a U on Mo or W can also open a gap in a crystal that is really a metal.", "The magnetic orders were compared without spin–orbit coupling, which is strong on W, and can change which is lowest.", "r²SCAN+U can choose the wrong magnetic order, or give one to a crystal that really has none."], "caution": "The crystal's structure or ground state is in some doubt; see the notes after the results.", "values": {"filled_shells": {"Cr 3d": {"electrons_per_atom": 4.3, "centre_eV": -1.53, "lower_mark_eV": -6.3, "upper_mark_eV": -0.1}, "W 5d": {"electrons_per_atom": 3.3, "centre_eV": -5.03, "lower_mark_eV": -8.2, "upper_mark_eV": -1.2}, "F 2p": {"electrons_per_atom": 5.6, "centre_eV": -6.07, "lower_mark_eV": -7.9, "upper_mark_eV": -4.6}}, "shares_within_0.3_eV_of_the_valence_band_top_percent": {"Cr 3d": 83, "F 2p": 10, "W 5d": 1, "the rest": 6}, "shares_within_0.3_eV_of_the_conduction_band_bottom_percent": {"W 5d": 75, "F 2p": 19, "Cr 3d": 2, "the rest": 4}, "shares_of_the_highest_filled_state_percent": {"Cr 3d": 83, "F 2p": 12, "the rest": 6}, "shares_of_the_lowest_empty_state_percent": {"W 5d": 74, "F 2p": 18, "Cr 3d": 4, "the rest": 4}}, "structure": {"cell": {"a": 4.01, "b": 5.866, "c": 6.536, "alpha": 68.66, "beta": 87.91, "gamma": 88.51}, "sites": [["Cr", "2i", 0.2386, 0.3516, 0.3919], ["W", "1a", 0, 0, 0], ["F", "2i", 0.2319, 0.1049, 0.6984], ["F", "2i", 0.2438, 0.6898, 0.1423], ["F", "2i", 0.2618, 0.6368, 0.6028], ["F", "2i", 0.2535, 0.1806, 0.1366]], "relaxed_in": "r²SCAN+U (U = 1 eV on Cr and 3 eV on W)", "starting_structure": "a calculated one from the Alexandria database"}, "ground_state": {"method": "r²SCAN+U", "program": "our DFT code", "energy_above_hull_meV_per_atom": 191, "magnetic_order": "antiferromagnetic"}, "notes_on_the_results": {"notes": ["The remaining notes are on the crystal's structure and ground state.", "The lowest calculated mixture of competing phases rests on the fitted energy of W, with which that metal's compounds are usually off by 0.1 eV for each of its atoms, and seldom by over 0.3. Alloys and other metal-rich compounds of W are left out in r²SCAN+U, and one of them might lower the mixture.", "The electrons with a U may settle in several states, and this is the lowest that a search found in this cell."]}, "run_times": {"this_property": ["Our DFT code, r²SCAN+U single point with density of states (22 atoms, 4×4×4 k-mesh, 9×9×9 k-mesh for the density of states, spin-polarised): 1.9 min on 16 vCPUs (AMD EPYC)."]}}